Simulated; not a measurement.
{"formula": "Ta4WMo5", "space_group": "P4/mmm", "property": "Bader charges", "method": {"name": "r²SCAN, with Bader's analysis of the density", "program": "our DFT code", "known_error": "In our tests on over 100 crystals, our DFT code's and VASP's mean charges of an element differed by 0.01 e in the median, and by about 0.3 e at most, in perchlorates, where our DFT code's match a calculation with all the electrons."}, "notes": ["Sites are numbered by element in the order of the structure's list, and are given only where an element's atoms differ by 0.05 e or more.", "A Bader charge is not an oxidation state: in a salt it's usually smaller, and in an alloy it also counts how the atoms share the space.", "Our own script averages the atoms' charges, and gives any maximum of the density on a bond between two like atoms of a non-metal or metalloid to those atoms.", "Electrons between the atoms, as in an electride, count as an atom's unless the density has a maximum there.", "The values leave out spin–orbit coupling."], "values": {"mean_charges_e": {"Ta": 0.58, "W": -0.11, "Mo": -0.44}, "charges_of_unlike_sites_e": {"Mo1": -0.57, "Mo2": -0.25, "Mo3": -0.57}, "mean_basin_volumes_Å3": {"Ta": 15.4, "W": 17.0, "Mo": 17.2}}, "structure": {"cell": {"a": 3.203, "c": 16.044}, "sites": [["Ta", "2g", 0, 0, 0.1987], ["Ta", "2g", 0, 0, 0.3994], ["W", "1a", 0, 0, 0], ["Mo", "1d", 0.5, 0.5, 0.5], ["Mo", "2h", 0.5, 0.5, 0.0966], ["Mo", "2h", 0.5, 0.5, 0.2983]], "relaxed_in": "r²SCAN", "starting_structure": "a calculated one from the Alexandria database"}, "ground_state": {"method": "r²SCAN", "program": "our DFT code", "energy_above_hull_meV_per_atom": 13, "magnetic_order": "none"}, "run_times": {"this_property": ["Our DFT code, r²SCAN single point with Bader charges (10 atoms, 512 k-points): 51 s on 4 vCPUs (AMD EPYC)."]}}